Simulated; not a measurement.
{"formula": "Ti2Ni3In2", "space_group": "R-3m", "property": "Bader charges", "method": {"name": "r²SCAN, with Bader's analysis of the density", "program": "our DFT code", "known_error": "In our tests on over 100 crystals, our DFT code's and VASP's mean charges of an element differed by 0.01 e in the median, and by about 0.3 e at most, in perchlorates, where our DFT code's match a calculation with all the electrons."}, "notes": ["Sites are numbered by element in the order of the structure's list, and are given only where an element's atoms differ by 0.05 e or more.", "A Bader charge is not an oxidation state: in a salt it's usually smaller, and in an alloy it also counts how the atoms share the space.", "Our own script averages the atoms' charges, and gives any maximum of the density on a bond between two like atoms of a non-metal or metalloid to those atoms.", "Electrons between the atoms, as in an electride, count as an atom's unless the density has a maximum there.", "The remaining notes are on the crystal's structure and ground state.", "r²SCAN can give a metal moments that are too large, or that the real one lacks, and can choose the wrong order."], "structure": {"cell": {"a": 4.263, "c": 20.914}, "sites": [["Ti", "6c", 0, 0, 0.3781], ["Ni", "3a", 0, 0, 0], ["Ni", "6c", 0, 0, 0.2635], ["In", "6c", 0, 0, 0.1287]], "relaxed_in": "r²SCAN", "starting_structure": "a calculated one from the Alexandria database"}, "values": {"mean_charges_e": {"Ti": 1.37, "Ni": -0.95, "In": 0.06}, "charges_of_unlike_sites_e": {"Ni1": -0.63, "Ni2": -1.11}, "mean_basin_volumes_Å3": {"Ti": 10.4, "Ni": 15.7, "In": 20.9}}, "ground_state": {"method": "r²SCAN", "program": "our DFT code", "energy_above_hull_meV_per_atom": 71, "magnetic_order": "antiferromagnetic"}, "run_times": {"this_property": ["Our DFT code, r²SCAN single point with Bader charges (14 atoms, 432 k-points, spin-polarised): 38 s on 16 vCPUs (Intel Xeon)."]}}